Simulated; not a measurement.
{"material": "amorphous Si₀.₆Al₀.₄N₁.₂ on Ga₂AsSb", "family": "amorphous insulators on silicon, germanium and other cubic channels", "design": {"channel": "Ga2AsSb", "host": "Si", "guest": "Al", "share": 0.4, "nitrogen": 1}, "what": "one periodic stack of amorphous Si₀.₆Al₀.₄N₁.₂ and Ga₂AsSb(001), with two interfaces", "formula": "Al36Ga48As20N116Sb20Si54", "method": "A stack is periodic, with two abrupt interfaces on Ga₂AsSb(001), and has no native oxide, interlayer, hydrogen or fixed charge. Both of the channel's faces end in Ga. The insulator has just enough extra anions to take the electrons of the faces' cut bonds. The channel is an unstrained, ordered cell of eight atoms, and not a random alloy. The insulator was melted and quenched between the faces by the learned potential PET-MAD, with every mass set to 25 u, under restraints that keep the channel whole, its back bonds free of anions, the anions apart and the film unpolarised. Then r²SCAN relaxed it for up to about eight steps at one k-point, with the channel's inner planes held, and lined up the two sides by the potentials at their atoms. The insulator's edges are medians over 6 cells of the glass alone, which PET-MAD quenched and r²SCAN relaxed. They are from PBE0 with 1/ε∞ of exact exchange, in one snapshot of PET-MAD's zero-point and 300 K vibrations. The channel's edges are HSE06's at r²SCAN's lattice, with the valence edge raised as spin–orbit coupling raises r²SCAN's. The code is our DFT code, but for the channel's lattice and spin–orbit shift and the glass's ε∞, which are VASP's.", "check_against_measurements": {"summary": "This method failed its check, against internal photoemission from one group on 12 channels and photoemission from seven groups on silicon. Between channels, a change in the insulator's conduction edge over the channel's valence edge was 0.68 eV off (root mean square), where 0.5 was allowed and predicting no change gives 0.70. A change of insulator was 0.69 eV off for electrons, against 0.64, and 0.87 for holes, against 0.92. Without silica, both were about twice as far off as predicting no change. Against internal photoemission, the conduction edges of insulators other than silica lay 0.5 eV too low on silicon, on average, and 0.5 eV too high on germanium. Barriers for holes were 0.7 eV too high on average, and Al₂O₃'s and HfO₂'s on silicon 0.9 to 2.3 eV too high. Nine of the alloy channels weren't compared, SiGe among them. The channel's gap, which the barrier for electrons subtracts, is unchecked, as are the density, the permittivity and the bonds.", "properties": {}}, "caveats": ["The potential feels no long-range field, and it sets where the ions near the interface end up, and so the interface's dipole. Melting eight pairs again in r²SCAN moved their mean barriers by up to 0.7 eV, and the standard errors leave that out.", "A stack has a gap if r²SCAN gives it over 0.3 eV at its one k-point. The others are averaged in, and the mean is unsound if they are the majority.", "By our own rule, a cell is partly crystallised if its cations' strongest Bragg peak is over half a perfect crystal's. Glassy ones have 0.15 to 0.4 of it, and some lie between.", "The hybrid's gaps of these glasses can miss those of real films by about 2 eV either way. Silica's is 9.9 eV against a measured 8.9 (Afanas'ev and Stesmans, 2000)."], "this_stack": {"electron_barrier_ev": 1.311, "hole_barrier_ev": 2.612, "r2scan_gap_at_one_k_point_ev": 1.132}, "mean_of_all_stacks": {"electron_barrier_ev": 2.107, "hole_barrier_ev": 1.814, "percent_with_a_gap": 70.0}, "partly_crystallised": false, "strongest_bragg_peak_of_the_cations": 0.12, "mean_atom_of_the_channel_faces": {"bonds_to_insulator_anions": 1.688, "bonds_to_insulator_cations": 0.25, "bonds_along_the_face": 0.0, "share_with_under_four_bonds": 0.5}, "largest_force_left_ev_angstrom": 0.094, "quench_ps": 13.8, "structure_from_learned_potential": {"lattice_angstrom": [[11.814, 0.0, 0.0], [0.0, 11.814, 0.0], [0.0, 0.0, 33.341]], "sites_fractional": [["Ga", 0.0196, 0.0368, 0.4342], ["Ga", 0.2031, 0.2407, 0.4436], ["Ga", 0.0474, 0.5045, 0.4481], ["Ga", 0.227, 0.7356, 0.4365], ["Ga", 0.5236, 0.013, 0.4364], ["Ga", 0.7592, 0.2842, 0.4284], ["Ga", 0.4854, 0.5457, 0.4651], ["Ga", 0.7121, 0.7348, 0.4477], ["As", 0.1233, 0.3773, 0.3951], ["Sb", 0.3705, 0.1374, 0.403], ["As", 0.123, 0.8824, 0.3989], ["Sb", 0.3797, 0.6182, 0.4], ["As", 0.6146, 0.3984, 0.3988], ["Sb", 0.8669, 0.1271, 0.3913], ["As", 0.625, 0.8702, 0.3975], ["Sb", 0.8734, 0.6167, 0.4082], ["Ga", 0.0107, 0.2524, 0.3516], ["Ga", 0.2487, 0.0078, 0.3553], ["Ga", 0.9997, 0.7443, 0.3581], ["Ga", 0.2415, 0.4998, 0.3535], ["Ga", 0.5128, 0.2562, 0.3564], ["Ga", 0.7331, 0.9943, 0.3517], ["Ga", 0.5081, 0.7473, 0.3542], ["Ga", 0.7426, 0.5039, 0.3554], ["As", 0.125, 0.125, 0.31], ["Sb", 0.375, 0.375, 0.31], ["As", 0.125, 0.625, 0.31], ["Sb", 0.375, 0.875, 0.31], ["As", 0.625, 0.125, 0.31], ["Sb", 0.875, 0.375, 0.31], ["As", 0.625, 0.625, 0.31], ["Sb", 0.875, 0.875, 0.31], ["Ga", 0.0087, 0.0, 0.2657], ["Ga", 0.2413, 0.25, 0.2657], ["Ga", 0.0087, 0.5, 0.2657], ["Ga", 0.2413, 0.75, 0.2657], ["Ga", 0.5087, 0.0, 0.2657], ["Ga", 0.7413, 0.25, 0.2657], ["Ga", 0.5087, 0.5, 0.2657], ["Ga", 0.7413, 0.75, 0.2657], ["As", 0.125, 0.375, 0.2215], ["Sb", 0.375, 0.125, 0.2215], ["As", 0.125, 0.875, 0.2215], ["Sb", 0.375, 0.625, 0.2215], ["As", 0.625, 0.375, 0.2215], ["Sb", 0.875, 0.125, 0.2215], ["As", 0.625, 0.875, 0.2215], ["Sb", 0.875, 0.625, 0.2215], ["Ga", 0.0087, 0.25, 0.1772], ["Ga", 0.2413, 0.0, 0.1772], ["Ga", 0.0087, 0.75, 0.1772], ["Ga", 0.2413, 0.5, 0.1772], ["Ga", 0.5087, 0.25, 0.1772], ["Ga", 0.7413, 0.0, 0.1772], ["Ga", 0.5087, 0.75, 0.1772], ["Ga", 0.7413, 0.5, 0.1772], ["As", 0.125, 0.125, 0.1329], ["Sb", 0.375, 0.375, 0.1329], ["As", 0.125, 0.625, 0.1329], ["Sb", 0.375, 0.875, 0.1329], ["As", 0.625, 0.125, 0.1329], ["Sb", 0.875, 0.375, 0.1329], ["As", 0.625, 0.625, 0.1329], ["Sb", 0.875, 0.875, 0.1329], ["Ga", 0.0235, 0.9954, 0.087], ["Ga", 0.243, 0.2501, 0.0836], ["Ga", 0.004, 0.507, 0.0904], ["Ga", 0.2436, 0.7464, 0.0858], ["Ga", 0.5019, 0.0056, 0.0858], ["Ga", 0.7467, 0.2418, 0.0921], ["Ga", 0.5017, 0.503, 0.0877], ["Ga", 0.7433, 0.7462, 0.0914], ["As", 0.1218, 0.395, 0.0446], ["Sb", 0.3816, 0.1235, 0.0292], ["As", 0.1423, 0.8793, 0.0389], ["Sb", 0.3614, 0.6118, 0.0386], ["As", 0.6215, 0.3551, 0.0511], ["Sb", 0.8868, 0.1277, 0.0463], ["As", 0.6317, 0.8755, 0.0499], ["Sb", 0.8851, 0.6435, 0.0456], ["Ga", 0.9964, 0.2803, 0.0047], ["Ga", 0.3107, 0.9417, 0.9774], ["Ga", 0.0, 0.7943, 0.9925], ["Ga", 0.1743, 0.5351, 0.985], ["Ga", 0.5593, 0.2324, 0.991], ["Ga", 0.7647, 0.9881, 0.0057], ["Ga", 0.5168, 0.7431, 0.0092], ["Ga", 0.7576, 0.4808, 0.023], ["Al", 0.1231, 0.9858, 0.9117], ["N", 0.863, 0.8578, 0.7288], ["Al", 0.7019, 0.8823, 0.7349], ["Si", 0.8903, 0.599, 0.8965], ["N", 0.5899, 0.9147, 0.8294], ["N", 0.8871, 0.0349, 0.6083], ["N", 0.8975, 0.0947, 0.9273], ["Si", 0.6245, 0.1943, 0.8492], ["Al", 0.7625, 0.8032, 0.9344], ["Si", 0.6015, 0.2092, 0.4886], ["Si", 0.1491, 0.3695, 0.5199], ["Al", 0.8828, 0.3296, 0.7135], ["Si", 0.9903, 0.2739, 0.5817], ["N", 0.2048, 0.0574, 0.5258], ["N", 0.8621, 0.2259, 0.5605], ["N", 0.9129, 0.628, 0.7693], ["N", 0.6078, 0.7124, 0.6334], ["Si", 0.1833, 0.8994, 0.6093], ["N", 0.9701, 0.258, 0.8679], ["N", 0.9768, 0.423, 0.5845], ["N", 0.7063, 0.4593, 0.608], ["Si", 0.4101, 0.0238, 0.5945], ["Si", 0.602, 0.7282, 0.5175], ["N", 0.8372, 0.7994, 0.5785], ["Si", 0.5385, 0.4448, 0.7311], ["N", 0.9262, 0.0441, 0.6811], ["N", 0.442, 0.754, 0.8873], ["N", 0.1341, 0.1549, 0.9186], ["N", 0.0934, 0.8456, 0.5767], ["N", 0.4827, 0.1557, 0.6952], ["N", 0.5305, 0.3453, 0.9521], ["N", 0.5021, 0.8287, 0.5352], ["N", 0.2387, 0.818, 0.6469], ["N", 0.1536, 0.4965, 0.7604], ["N", 0.7977, 0.6581, 0.9301], ["Al", 0.3855, 0.3898, 0.9388], ["N", 0.1302, 0.2864, 0.801], ["Si", 0.5201, 0.7734, 0.931], ["N", 0.7909, 0.4449, 0.7378], ["Si", 0.126, 0.5606, 0.6671], ["N", 0.7453, 0.244, 0.4807], ["Al", 0.2567, 0.205, 0.8037], ["N", 0.5803, 0.6667, 0.9601], ["N", 0.6236, 0.8711, 0.9209], ["Al", 0.4649, 0.8286, 0.8336], ["Al", 0.8335, 0.335, 0.8598], ["Si", 0.0594, 0.3469, 0.8423], ["Al", 0.5108, 0.6354, 0.5969], ["N", 0.1319, 0.0197, 0.6334], ["Si", 0.163, 0.8567, 0.754], ["N", 0.5476, 0.2593, 0.6183], ["Si", 0.6915, 0.5557, 0.8526], ["Al", 0.7471, 0.1408, 0.9244], ["Si", 0.1348, 0.6745, 0.5122], ["Si", 0.0734, 0.3752, 0.7665], ["Si", 0.7605, 0.5929, 0.7423], ["Si", 0.116, 0.478, 0.5988], ["N", 0.572, 0.3171, 0.7556], ["Si", 0.0933, 0.7252, 0.9243], ["N", 0.3736, 0.335, 0.8142], ["N", 0.66, 0.0915, 0.8819], ["Al", 0.9037, 0.671, 0.6695], ["N", 0.3145, 0.5858, 0.8268], ["N", 0.0816, 0.1516, 0.4635], ["Si", 0.0694, 0.6138, 0.7504], ["Si", 0.8596, 0.0779, 0.5559], ["Si", 0.8553, 0.8836, 0.6201], ["N", 0.3631, 0.6871, 0.59], ["N", 0.7907, 0.4452, 0.5287], ["N", 0.4559, 0.6814, 0.7], ["Al", 0.7248, 0.3513, 0.7785], ["Al", 0.2651, 0.1777, 0.5551], ["Si", 0.2394, 0.1119, 0.6461], ["N", 0.966, 0.309, 0.9514], ["N", 0.302, 0.8518, 0.73], ["N", 0.9631, 0.0337, 0.5251], ["Si", 0.0778, 0.1163, 0.5137], ["N", 0.6651, 0.0293, 0.7568], ["N", 0.4843, 0.4799, 0.5991], ["Al", 0.3716, 0.4446, 0.5621], ["N", 0.2475, 0.7722, 0.5177], ["N", 0.6109, 0.5639, 0.7467], ["Si", 0.6883, 0.5748, 0.9427], ["N", 0.5067, 0.0004, 0.6354], ["Si", 0.826, 0.1523, 0.7882], ["Al", 0.5694, 0.9719, 0.9576], ["N", 0.3469, 0.1924, 0.7575], ["N", 0.5842, 0.6633, 0.4723], ["N", 0.3185, 0.1313, 0.6059], ["Si", 0.8475, 0.3876, 0.9369], ["N", 0.3162, 0.9154, 0.5794], ["N", 0.02, 0.6389, 0.5391], ["Si", 0.2102, 0.9695, 0.8317], ["Al", 0.2832, 0.7192, 0.8025], ["N", 0.8436, 0.8781, 0.9748], ["Si", 0.7939, 0.0521, 0.657], ["Al", 0.737, 0.6685, 0.599], ["N", 0.3927, 0.4763, 0.8896], ["Si", 0.9609, 0.9042, 0.6954], ["N", 0.5297, 0.1476, 0.8114], ["N", 0.7581, 0.4638, 0.9683], ["N", 0.7529, 0.4551, 0.821], ["N", 0.3925, 0.4733, 0.7378], ["Si", 0.4113, 0.3447, 0.8651], ["N", 0.3903, 0.2841, 0.5498], ["Al", 0.5963, 0.8651, 0.649], ["Si", 0.5161, 0.2241, 0.5681], ["Si", 0.0991, 0.3026, 0.6728], ["Si", 0.0018, 0.0821, 0.6382], ["N", 0.8871, 0.459, 0.8955], ["N", 0.2242, 0.6989, 0.9032], ["N", 0.2791, 0.0922, 0.8399], ["N", 0.0332, 0.6178, 0.6994], ["N", 0.8789, 0.6082, 0.6172], ["Al", 0.2785, 0.127, 0.8926], ["Al", 0.9133, 0.9434, 0.9289], ["Si", 0.9909, 0.1968, 0.9139], ["N", 0.243, 0.4196, 0.9565], ["N", 0.0989, 0.8955, 0.7102], ["N", 0.6296, 0.6362, 0.557], ["N", 0.1407, 0.9606, 0.7869], ["N", 0.3363, 0.2674, 0.9011], ["N", 0.3008, 0.8494, 0.8387], ["Al", 0.2986, 0.4697, 0.7875], ["N", 0.0341, 0.4241, 0.4967], ["N", 0.8571, 0.3858, 0.6616], ["N", 0.5907, 0.0628, 0.4819], ["Si", 0.3354, 0.1702, 0.7088], ["Si", 0.7699, 0.302, 0.5274], ["N", 0.9738, 0.4235, 0.8066], ["N", 0.5827, 0.4535, 0.679], ["N", 0.7461, 0.2347, 0.8217], ["Si", 0.4361, 0.795, 0.7314], ["Al", 0.9081, 0.7794, 0.8579], ["N", 0.1258, 0.6216, 0.6168], ["N", 0.053, 0.8679, 0.9387], ["Si", 0.5898, 0.0238, 0.7986], ["N", 0.4982, 0.0807, 0.5603], ["N", 0.5548, 0.3104, 0.8679], ["Al", 0.654, 0.4791, 0.5534], ["Si", 0.5601, 0.1483, 0.6505], ["N", 0.4376, 0.4719, 0.5109], ["N", 0.1229, 0.4272, 0.6482], ["N", 0.9472, 0.8176, 0.6516], ["Al", 0.2395, 0.5435, 0.8769], ["Si", 0.303, 0.8133, 0.8908], ["N", 0.268, 0.5949, 0.6707], ["N", 0.7393, 0.9206, 0.6488], ["N", 0.4476, 0.7582, 0.7814], ["Si", 0.6166, 0.3646, 0.9112], ["N", 0.2548, 0.3232, 0.4886], ["N", 0.4555, 0.8613, 0.9696], ["Al", 0.6846, 0.9411, 0.8743], ["Si", 0.8792, 0.5339, 0.8115], ["N", 0.7209, 0.7415, 0.7672], ["Si", 0.3659, 0.7942, 0.5534], ["Si", 0.2298, 0.8994, 0.6887], ["N", 0.2807, 0.9503, 0.917], ["Al", 0.6015, 0.6357, 0.6839], ["N", 0.8257, 0.6323, 0.8487], ["Al", 0.5826, 0.9852, 0.529], ["Al", 0.744, 0.4665, 0.6838], ["Al", 0.657, 0.1699, 0.7261], ["N", 0.1466, 0.4188, 0.8738], ["N", 0.8246, 0.8775, 0.8885], ["N", 0.9358, 0.8378, 0.809], ["Si", 0.4614, 0.2517, 0.7826], ["N", 0.5457, 0.8786, 0.7077], ["N", 0.0845, 0.9598, 0.859], ["Si", 0.792, 0.8721, 0.5372], ["N", 0.2085, 0.4477, 0.5611], ["N", 0.0361, 0.3209, 0.7195], ["N", 0.9252, 0.0696, 0.7996], ["N", 0.0272, 0.2241, 0.6314], ["Si", 0.3993, 0.333, 0.4983], ["N", 0.0809, 0.6576, 0.9701], ["N", 0.6249, 0.2748, 0.5392], ["Al", 0.5839, 0.6742, 0.7844], ["N", 0.5791, 0.6266, 0.8351], ["N", 0.7489, 0.2957, 0.9127], ["N", 0.4883, 0.2689, 0.4672], ["N", 0.6923, 0.1415, 0.6716], ["Al", 0.003, 0.715, 0.5879], ["N", 0.6433, 0.5066, 0.8995], ["N", 0.7251, 0.8016, 0.5019], ["Al", 0.4495, 0.5972, 0.8617], ["Al", 0.1825, 0.9111, 0.5365], ["Al", 0.4578, 0.9983, 0.6893], ["Si", 0.8658, 0.7764, 0.7717], ["Si", 0.0069, 0.9649, 0.8138], ["Si", 0.5767, 0.4044, 0.6277], ["Si", 0.263, 0.6846, 0.628], ["N", 0.3041, 0.0291, 0.6847], ["Al", 0.1855, 0.3265, 0.9169], ["N", 0.0004, 0.6855, 0.8885], ["N", 0.2243, 0.2234, 0.6789], ["Si", 0.3657, 0.5759, 0.705], ["N", 0.102, 0.2429, 0.5471], ["N", 0.7968, 0.2271, 0.7455], ["N", 0.6544, 0.0952, 0.9717], ["N", 0.7628, 0.6276, 0.6916], ["N", 0.1509, 0.7214, 0.7708], ["Al", 0.9399, 0.4972, 0.5316], ["N", 0.7379, 0.9993, 0.5478], ["N", 0.137, 0.6331, 0.4644], ["Si", 0.8555, 0.4598, 0.6183]]}, "structure_after_r2scan": {"lattice_angstrom": [[11.814, 0.0, 0.0], [0.0, 11.814, 0.0], [0.0, 0.0, 33.341]], "sites_fractional": [["Ga", 0.016, 0.0374, 0.4347], ["Ga", 0.2038, 0.2407, 0.4436], ["Ga", 0.0455, 0.5042, 0.4482], ["Ga", 0.2215, 0.7369, 0.4348], ["Ga", 0.5194, 0.0124, 0.4371], ["Ga", 0.7564, 0.2882, 0.4283], ["Ga", 0.4825, 0.5446, 0.4652], ["Ga", 0.7091, 0.7349, 0.4474], ["As", 0.1225, 0.3777, 0.3954], ["Sb", 0.3686, 0.1377, 0.4034], ["As", 0.1202, 0.8848, 0.3983], ["Sb", 0.3772, 0.6196, 0.4007], ["As", 0.6122, 0.4021, 0.3987], ["Sb", 0.8641, 0.1289, 0.3919], ["As", 0.6228, 0.8704, 0.3978], ["Sb", 0.8714, 0.6174, 0.409], ["Ga", 0.0105, 0.2519, 0.3518], ["Ga", 0.2491, 0.0086, 0.355], ["Ga", 0.9986, 0.7436, 0.358], ["Ga", 0.2411, 0.4996, 0.3536], ["Ga", 0.5126, 0.2559, 0.3567], ["Ga", 0.7326, 0.9937, 0.3519], ["Ga", 0.5071, 0.7462, 0.3542], ["Ga", 0.7428, 0.5042, 0.3552], ["As", 0.125, 0.125, 0.31], ["Sb", 0.375, 0.375, 0.31], ["As", 0.125, 0.625, 0.31], ["Sb", 0.375, 0.875, 0.31], ["As", 0.625, 0.125, 0.31], ["Sb", 0.875, 0.375, 0.31], ["As", 0.625, 0.625, 0.31], ["Sb", 0.875, 0.875, 0.31], ["Ga", 0.0087, 0.0, 0.2657], ["Ga", 0.2413, 0.25, 0.2657], ["Ga", 0.0087, 0.5, 0.2657], ["Ga", 0.2413, 0.75, 0.2657], ["Ga", 0.5087, 0.0, 0.2657], ["Ga", 0.7413, 0.25, 0.2657], ["Ga", 0.5087, 0.5, 0.2657], ["Ga", 0.7413, 0.75, 0.2657], ["As", 0.125, 0.375, 0.2215], ["Sb", 0.375, 0.125, 0.2215], ["As", 0.125, 0.875, 0.2215], ["Sb", 0.375, 0.625, 0.2215], ["As", 0.625, 0.375, 0.2215], ["Sb", 0.875, 0.125, 0.2215], ["As", 0.625, 0.875, 0.2215], ["Sb", 0.875, 0.625, 0.2215], ["Ga", 0.0087, 0.25, 0.1772], ["Ga", 0.2413, 0.0, 0.1772], ["Ga", 0.0087, 0.75, 0.1772], ["Ga", 0.2413, 0.5, 0.1772], ["Ga", 0.5087, 0.25, 0.1772], ["Ga", 0.7413, 0.0, 0.1772], ["Ga", 0.5087, 0.75, 0.1772], ["Ga", 0.7413, 0.5, 0.1772], ["As", 0.125, 0.125, 0.1329], ["Sb", 0.375, 0.375, 0.1329], ["As", 0.125, 0.625, 0.1329], ["Sb", 0.375, 0.875, 0.1329], ["As", 0.625, 0.125, 0.1329], ["Sb", 0.875, 0.375, 0.1329], ["As", 0.625, 0.625, 0.1329], ["Sb", 0.875, 0.875, 0.1329], ["Ga", 0.025, 0.9938, 0.0873], ["Ga", 0.2437, 0.2488, 0.0836], ["Ga", 0.0045, 0.5064, 0.0905], ["Ga", 0.2446, 0.7441, 0.086], ["Ga", 0.5017, 0.0058, 0.0857], ["Ga", 0.7476, 0.2412, 0.0923], ["Ga", 0.5026, 0.501, 0.0877], ["Ga", 0.7438, 0.746, 0.0914], ["As", 0.1246, 0.3955, 0.0447], ["Sb", 0.3818, 0.1212, 0.0283], ["As", 0.1401, 0.8748, 0.0391], ["Sb", 0.362, 0.6085, 0.0382], ["As", 0.6199, 0.3516, 0.051], ["Sb", 0.887, 0.1252, 0.0462], ["As", 0.6317, 0.875, 0.0494], ["Sb", 0.8837, 0.6416, 0.0451], ["Ga", 0.9986, 0.278, 0.0058], ["Ga", 0.3122, 0.9378, 0.9777], ["Ga", 0.9981, 0.7878, 0.9929], ["Ga", 0.179, 0.5302, 0.985], ["Ga", 0.5618, 0.2272, 0.991], ["Ga", 0.7664, 0.9849, 0.0057], ["Ga", 0.5176, 0.7401, 0.0096], ["Ga", 0.7575, 0.4759, 0.0238], ["Al", 0.1262, 0.9818, 0.9121], ["N", 0.8638, 0.851, 0.7291], ["Al", 0.7031, 0.8759, 0.7351], ["Si", 0.8934, 0.5957, 0.8972], ["N", 0.5936, 0.9093, 0.8293], ["N", 0.8883, 0.0316, 0.6086], ["N", 0.9011, 0.0901, 0.9275], ["Si", 0.6295, 0.1898, 0.8493], ["Al", 0.7645, 0.7991, 0.9349], ["Si", 0.6028, 0.2059, 0.4891], ["Si", 0.1507, 0.3678, 0.5201], ["Al", 0.8829, 0.3277, 0.7141], ["Si", 0.9916, 0.2711, 0.5819], ["N", 0.2061, 0.0551, 0.5257], ["N", 0.8639, 0.223, 0.5607], ["N", 0.9158, 0.6233, 0.7701], ["N", 0.6082, 0.7092, 0.6336], ["Si", 0.1834, 0.8966, 0.6096], ["N", 0.9742, 0.2539, 0.8684], ["N", 0.9772, 0.4201, 0.5851], ["N", 0.7053, 0.4526, 0.6074], ["Si", 0.41, 0.0206, 0.595], ["Si", 0.6018, 0.7248, 0.5177], ["N", 0.8356, 0.7971, 0.5791], ["Si", 0.5382, 0.4404, 0.7313], ["N", 0.9264, 0.0398, 0.6815], ["N", 0.4452, 0.7499, 0.8872], ["N", 0.1382, 0.1506, 0.9193], ["N", 0.093, 0.8432, 0.5772], ["N", 0.484, 0.1514, 0.6958], ["N", 0.5349, 0.3414, 0.9522], ["N", 0.5017, 0.8257, 0.5356], ["N", 0.2396, 0.8152, 0.6469], ["N", 0.1556, 0.4928, 0.7598], ["N", 0.8003, 0.6539, 0.9307], ["Al", 0.3899, 0.3851, 0.9393], ["N", 0.1357, 0.2851, 0.8012], ["Si", 0.5228, 0.7693, 0.9313], ["N", 0.7906, 0.4412, 0.7384], ["Si", 0.1255, 0.5574, 0.6676], ["N", 0.7454, 0.2425, 0.4804], ["Al", 0.2606, 0.2009, 0.8046], ["N", 0.5825, 0.6619, 0.9602], ["N", 0.6257, 0.8682, 0.9216], ["Al", 0.4676, 0.8244, 0.8338], ["Al", 0.8375, 0.3313, 0.861], ["Si", 0.0637, 0.343, 0.843], ["Al", 0.5104, 0.6317, 0.5974], ["N", 0.1318, 0.0165, 0.6343], ["Si", 0.1655, 0.8526, 0.7542], ["N", 0.5465, 0.2556, 0.6189], ["Si", 0.6947, 0.5522, 0.8531], ["Al", 0.7504, 0.1357, 0.9244], ["Si", 0.1342, 0.6721, 0.5122], ["Si", 0.0755, 0.3722, 0.7669], ["Si", 0.7592, 0.5892, 0.7431], ["Si", 0.1159, 0.4754, 0.599], ["N", 0.5736, 0.3131, 0.7556], ["Si", 0.0968, 0.7215, 0.925], ["N", 0.3775, 0.3289, 0.8147], ["N", 0.666, 0.0865, 0.8812], ["Al", 0.9023, 0.6673, 0.6699], ["N", 0.3175, 0.5795, 0.8271], ["N", 0.0815, 0.1521, 0.4635], ["Si", 0.0716, 0.6103, 0.7504], ["Si", 0.8612, 0.0751, 0.556], ["Si", 0.8553, 0.8809, 0.6205], ["N", 0.3629, 0.6842, 0.5905], ["N", 0.7921, 0.4416, 0.5286], ["N", 0.4555, 0.6753, 0.7003], ["Al", 0.7261, 0.3476, 0.779], ["Al", 0.2655, 0.175, 0.5551], ["Si", 0.2391, 0.1097, 0.6463], ["N", 0.9686, 0.3041, 0.9521], ["N", 0.3043, 0.8491, 0.7298], ["N", 0.9651, 0.033, 0.5251], ["Si", 0.0798, 0.1148, 0.5133], ["N", 0.665, 0.0222, 0.7556], ["N", 0.4814, 0.477, 0.6006], ["Al", 0.3722, 0.441, 0.5627], ["N", 0.247, 0.7691, 0.5189], ["N", 0.6097, 0.5596, 0.7472], ["Si", 0.6912, 0.57, 0.9431], ["N", 0.507, 0.9978, 0.6359], ["Si", 0.8323, 0.1519, 0.7892], ["Al", 0.569, 0.9679, 0.9586], ["N", 0.3493, 0.186, 0.7582], ["N", 0.5837, 0.6603, 0.4726], ["N", 0.3177, 0.1281, 0.606], ["Si", 0.851, 0.3836, 0.9376], ["N", 0.3158, 0.9128, 0.5797], ["N", 0.0194, 0.636, 0.5394], ["Si", 0.2136, 0.9653, 0.832], ["Al", 0.2856, 0.7132, 0.8032], ["N", 0.8451, 0.8742, 0.975], ["Si", 0.7943, 0.0489, 0.6574], ["Al", 0.737, 0.6678, 0.5989], ["N", 0.3966, 0.4706, 0.8897], ["Si", 0.9616, 0.8999, 0.696], ["N", 0.536, 0.143, 0.811], ["N", 0.7616, 0.4592, 0.969], ["N", 0.7559, 0.4533, 0.8207], ["N", 0.3922, 0.4668, 0.7379], ["Si", 0.4154, 0.3388, 0.8657], ["N", 0.3911, 0.2803, 0.55], ["Al", 0.5969, 0.8614, 0.6493], ["Si", 0.5165, 0.2199, 0.5685], ["Si", 0.0997, 0.2999, 0.6733], ["Si", 0.002, 0.0792, 0.6388], ["N", 0.8904, 0.4557, 0.8962], ["N", 0.2276, 0.694, 0.9036], ["N", 0.2833, 0.0874, 0.8403], ["N", 0.032, 0.6144, 0.6997], ["N", 0.8773, 0.6049, 0.6174], ["Al", 0.284, 0.1199, 0.8934], ["Al", 0.9159, 0.9387, 0.9294], ["Si", 0.9945, 0.1924, 0.9146], ["N", 0.2475, 0.413, 0.9569], ["N", 0.1001, 0.8906, 0.7105], ["N", 0.629, 0.6328, 0.5574], ["N", 0.1434, 0.9558, 0.7873], ["N", 0.3418, 0.2608, 0.9016], ["N", 0.3037, 0.8446, 0.8388], ["Al", 0.2997, 0.463, 0.788], ["N", 0.036, 0.4226, 0.4969], ["N", 0.8568, 0.3839, 0.6621], ["N", 0.5915, 0.0597, 0.4822], ["Si", 0.337, 0.1654, 0.7094], ["Si", 0.7707, 0.2982, 0.5273], ["N", 0.9781, 0.4208, 0.8074], ["N", 0.5832, 0.4504, 0.6792], ["N", 0.7515, 0.2332, 0.8222], ["Si", 0.4373, 0.7895, 0.7315], ["Al", 0.9111, 0.7754, 0.8586], ["N", 0.1253, 0.6187, 0.6174], ["N", 0.0564, 0.8642, 0.9391], ["Si", 0.5934, 0.018, 0.7982], ["N", 0.4989, 0.0766, 0.5611], ["N", 0.5591, 0.3053, 0.868], ["Al", 0.6561, 0.4765, 0.5528], ["Si", 0.5604, 0.1447, 0.6509], ["N", 0.4397, 0.4691, 0.5117], ["N", 0.123, 0.4241, 0.6485], ["N", 0.9461, 0.8139, 0.6522], ["Al", 0.2433, 0.5377, 0.8775], ["Si", 0.306, 0.8087, 0.891], ["N", 0.2668, 0.5923, 0.6714], ["N", 0.7391, 0.9184, 0.6488], ["N", 0.4493, 0.754, 0.7816], ["Si", 0.6205, 0.3601, 0.9114], ["N", 0.2566, 0.3228, 0.4887], ["N", 0.4559, 0.8559, 0.9695], ["Al", 0.6875, 0.9357, 0.8745], ["Si", 0.8824, 0.5306, 0.8122], ["N", 0.7227, 0.7346, 0.7677], ["Si", 0.365, 0.7913, 0.5537], ["Si", 0.2306, 0.8964, 0.6887], ["N", 0.2842, 0.9461, 0.9165], ["Al", 0.6012, 0.6313, 0.684], ["N", 0.8291, 0.6286, 0.8493], ["Al", 0.5828, 0.9817, 0.5292], ["Al", 0.7438, 0.4625, 0.6848], ["Al", 0.659, 0.1644, 0.7266], ["N", 0.1515, 0.4129, 0.8745], ["N", 0.8274, 0.873, 0.8889], ["N", 0.9383, 0.8333, 0.8095], ["Si", 0.4648, 0.2458, 0.783], ["N", 0.5468, 0.8726, 0.7073], ["N", 0.0878, 0.9568, 0.8593], ["Si", 0.7907, 0.8693, 0.5376], ["N", 0.2092, 0.4452, 0.5617], ["N", 0.0362, 0.3182, 0.7199], ["N", 0.9284, 0.065, 0.7998], ["N", 0.0281, 0.2211, 0.6318], ["Si", 0.4009, 0.3306, 0.4986], ["N", 0.0856, 0.6544, 0.9707], ["N", 0.6259, 0.2694, 0.5397], ["Al", 0.5847, 0.6692, 0.7851], ["N", 0.5822, 0.6227, 0.8358], ["N", 0.753, 0.2917, 0.9127], ["N", 0.4898, 0.2663, 0.4676], ["N", 0.6934, 0.1392, 0.6717], ["Al", 0.0028, 0.7121, 0.5882], ["N", 0.647, 0.5019, 0.8997], ["N", 0.7247, 0.7985, 0.5024], ["Al", 0.4529, 0.5923, 0.8623], ["Al", 0.183, 0.9091, 0.5369], ["Al", 0.4587, 0.9936, 0.6898], ["Si", 0.8681, 0.7709, 0.7724], ["Si", 0.0103, 0.9602, 0.8143], ["Si", 0.5764, 0.4011, 0.6278], ["Si", 0.263, 0.6812, 0.6285], ["N", 0.3048, 0.0262, 0.6846], ["Al", 0.191, 0.3191, 0.9175], ["N", 0.004, 0.6819, 0.8888], ["N", 0.2254, 0.2206, 0.6796], ["Si", 0.3642, 0.5708, 0.7055], ["N", 0.1038, 0.2406, 0.5474], ["N", 0.7991, 0.2226, 0.746], ["N", 0.6556, 0.0917, 0.9709], ["N", 0.7624, 0.6231, 0.6924], ["N", 0.1549, 0.7169, 0.7706], ["Al", 0.9406, 0.4945, 0.5316], ["N", 0.7395, 0.9975, 0.5477], ["N", 0.134, 0.6347, 0.4641], ["Si", 0.8538, 0.4564, 0.6184]]}, "definitions": "The barrier for holes is the channel's valence edge less the insulator's, and that for electrons is the insulator's conduction edge less the channel's. By our own rule, the glass's valence edge passes over one filled level for every 20 anions, which in oxides usually puts it 0.2 to 0.7 eV under the highest, and with nitrogen can put it further. Its conduction edge passes over up to as many empty levels that are spread over fewer than ten atoms.", "run_times": ["r²SCAN and HSE06 on the channel's crystal in our DFT code (8 atoms): 91 s on 16 vCPUs (AMD EPYC).", "melt, quench and vibrations of the glass with PET-MAD, 6 runs (132 atoms): 2,128 to 2,859 s each on 4 vCPUs (AMD EPYC).", "r²SCAN relaxation of the glass in our DFT code, 6 runs (132 atoms): 145 to 733 s each on 16 vCPUs (AMD EPYC, Intel Xeon).", "levels of the glass in our DFT code, once with HSE06 and twice with dielectric-dependent PBE0, 6 runs (132 atoms): 149 to 618 s each on 16 vCPUs (AMD EPYC, Intel Xeon).", "melt and quench of the insulator on the channel with PET-MAD, 10 runs (294 atoms): 868 to 2,334 s each on 16 vCPUs (AMD EPYC, Intel Xeon).", "r²SCAN relaxation of the stack in our DFT code, 10 runs (294 atoms): 242 to 517 s each on 16 vCPUs (Intel Xeon)."]}